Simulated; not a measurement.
{"title": "Selective deposition: Hf(NMe₂)₄ [tetrakis(dimethylamido)hafnium] on a layer of the inhibitor SiMe₃(NEt₂) [(diethylamino)trimethylsilane] on amorphous HfO₂ with 6.7 OH per nm²", "layer": {"each_molecule_binds_by": "SiMe₃(NEt₂) + H* → SiC₃H₉* + C₄H₁₁N", "note": "The layer is taken as given here, whether or not it would form and last at a process's temperature."}, "notation": "A star marks what is bound to the surface, and an inhibitor's group is written as its formula in square brackets.", "series": [{"series": "Selective deposition: Hf(NMe₂)₄ [tetrakis(dimethylamido)hafnium] on a layer of SiMe₃(NEt₂) [(diethylamino)trimethylsilane] on each surface", "what_changes": "the surface"}, {"series": "Selective deposition: each precursor on a layer of SiMe₃(NEt₂) [(diethylamino)trimethylsilane] on amorphous HfO₂ with 6.7 OH per nm²", "what_changes": "the precursor"}, {"series": "Selective deposition: Hf(NMe₂)₄ [tetrakis(dimethylamido)hafnium] on a layer of each inhibitor on amorphous HfO₂ with 6.7 OH per nm²", "what_changes": "the inhibitor"}], "method": {"slab": "The slab was cut from a glass that the learned potential PET-MAD-S 1.6 quenched from the melt, and that r²SCAN+rVV10 relaxed to zero stress. Its lower part is held, and carries three split water molecules. That potential placed the water, and annealed the slab, and r²SCAN+rVV10 then chose among several forms. Learned potentials proposed the layer's packing. For this record DFT relaxed all but the 49 held atoms of the slab's 141 (Hf₂₈Si₃C₉H₃₈O₆₃), in a periodic cell of 11.05 by 10.82 Å at 92° (1.19 nm²) that is 32.5 Å high. Those atoms and that height are the full layer's.", "dft": "Plane-wave PAW DFT, with a cutoff of 540 eV (around which the plane waves fade out), the Γ point alone, Gaussian smearing of 0.01 eV and a dipole correction. Each gas is one molecule in a box, at the same cutoff. Structures were converged on r²SCAN+rVV10's own forces, to 0.05 eV/Å, or at worst 0.1, unless a doubt says otherwise, by our optimiser, in which a learned potential only chooses the next point. Each energy is then a single point with a search for lower electronic states, magnetic ones included. The values in HSE06-D3(BJ), optB88-vdW, rev-vdW-DF2 and ωB97M-V are such single points on r²SCAN+rVV10's structures, and not those methods' own minima or saddles.", "search": "The structures were proposed by the potential PET-MAD (PET-MAD-S 1.6, learned from r²SCAN without spin), with D3(BJ) added. For binding, the whole precursor was dropped on the layer from up to 32 starts, and the lowest were briefly annealed with the layer. A reaction's own start counts as bound too, unless the potential's way in to it has a hump that would hinder it. A lower start behind such a hump is noted, or listed as a reaction if it binds by over 1.8 eV. Each search's energies count from the lowest, in DFT, of a few forms of the layer alone, among them any lower one that it had itself made. These reactions were searched, unless a note says otherwise: the sort that is fastest on the clean face and up to two others, at the roomiest places that the layer leaves, and the likeliest of a few sorts of attack on the inhibitor. For each, the precursor was lowered into the layer from up to 32 starts, held with its bonds half made, and annealed. The lowest structures were climbed to saddles, or scanned along those bonds. Where the top was low, the precursor was also drawn back out by stages, to look for a higher point on its way in. DFT then converged the best path's top and its products, but didn't follow the path between them. A saddle has a negative curvature in DFT along the reacting bonds, and may have soft unstable motions besides. Where none was reached, the top is a structure that springs held, without the springs' energy, which can lie above or below the true saddle. Where the way in has a top too, the values are for the one whose free energy at 500 K is estimated to be higher, and each rate takes whichever is higher by its own method and temperature. A second learned potential also annealed some of the best structures, and its structure is used where DFT found that clearly lower. A lower pose or path, or another reaction altogether, may exist.", "states": "All of these are r²SCAN+rVV10's, unless a key names another method. An atom's number is its place in the cell, and a bonded neighbour is any atom within about 1.3 times the sum of the covalent radii, which at a saddle can be a mere contact. Energies count from the surface before the step, with any arriving gas far away. A slab's gap and edges are those of the whole thin slab at its k-points, surface states and underside included, so they aren't the material's own. The dipole is the whole cell's, and is positive where its positive end is on top. The room above a site is the mean distance to the inhibitors' nearest heavy atom from points 1.5, 3 and 4.5 Å above it, each counted up to 6 Å. Positions are those of the precursor and the atoms that hold it, with the vacuum along +z.", "rates": "Rates are by transition-state theory, from each named method's energies on r²SCAN+rVV10's structures, with a value for each temperature. The spread is the range of the methods' logarithms. rev-vdW-DF2 and optB88-vdW are close kin, so their agreement shows little. Gases are ideal, with their translation, rigid rotation, symmetry number and spin. Calculated vibrations are r²SCAN+rVV10's harmonic ones, of the whole molecule and of the surface's light atoms that it engages. A small imaginary one counts as real, and any under 50 cm⁻¹ is raised to that. Estimated vibrations come from a rule of ours, which turns a gas's rigid motions into soft vibrations and is fitted to calculated ones, so their prefactors are only typical ones. On 919 calculated states, most of them outside that fit, it misses the free energy's thermal part by 12% on average (about 13-fold in a rate at 280 °C), and by far more with bulky ligands, so it's shifted to match a like calculated state where there is one. For a bulky precursor that is bonded or reacting on an insulator's layer, that shift instead comes from fits of ours to how tightly its structure is held, made on about 4,000 calculated states. With each face left out in turn, they miss those states' thermal part by 5% on average (about threefold in a rate at 250 °C). They're less sure in the most crowded states, and at a top that is no saddle. Every site is taken to cover 0.2 nm², to match the calculated one, to ignore its neighbours and to trap each molecule that strikes it while it's empty. Desorption follows from that by detailed balance. “At once” marks a constant over kT/h, about 10¹³ s⁻¹, where this theory fails and no spread is given. A reaction's rate is how fast an unreacted site is converted for good, if that were its only reaction. A product can fall back until its by-product leaves, or until a further step uses it up, which is assumed to take a second. Only the time that a site spends unreacted is counted, so a rate can exceed that step's. The rate includes the wait for a molecule, so it can't exceed the collisions, and methods that all reach that limit may still differ on the barrier. Tunnelling, other conformers and a weakly bound molecule's free gliding are left out, so the spread isn't the whole error. These are single steps on an ideal face, and not rates of growth."}, "known_errors": ["This method's transition states missed our check against measurements: r²SCAN+rVV10 put 18 of 19, mostly of small molecules on silicon and metals, lower against the gas than experiments do, and was off by 0.38 eV on average (76% of their mean size, or 3.7 decades in a rate at 250 °C), and rev-vdW-DF2 by 0.30 eV (59%). A second check judged r²SCAN+rVV10's mean errors by pass marks that we fixed beforehand. Its measurements are mostly of small molecules, and its desorptions mostly of weakly bound ones, near 200 K. The 55 free-energy barriers to desorption from metals were 22% off, mostly too high, which passes, but is no better than guessing one value for all (rev-vdW-DF2 was 30% off, mostly too low, and misses). Without Au and Ag r²SCAN+rVV10's error is 32%, which would miss. The 31 on bare oxides and graphite were 18% off, which passes (rev-vdW-DF2 was 29% off, and misses). The 20 prefactors of desorption were 1.5 decades off, mostly too high, which only just passes, but is no better than guessing one value for all. The 16 free-energy barriers to a first reaction on metals were 26% off, mostly too low, which misses (rev-vdW-DF2 was 26% off, mostly too low, and misses). The 14 free-energy barriers to a layer's decomposition on metals were 51% off, mostly too high, which misses, and is no better than guessing one value for all (rev-vdW-DF2 was 50% off, and misses). The worst was four times too high, in a perfect layer that left its fragments no free site, and 3 more layers gave no value. The 10 chances that a precursor reacts at a collision were 4.2 decades off, too high in 8, which misses, and is no better than guessing one value for all (rev-vdW-DF2 was 4.0 decades off, too high in 8, and misses). About half of those references are our estimates from the dose that saturates a face, whereas the calculation is for its best site. The 12 chances that H₂ or CH₄ reacts at a collision with a metal were 1.6 decades off, too high in 12, which passes (rev-vdW-DF2 was 1.0 decades off, too high in 10, and passes). The 43 full layers' densities were 27% off, which misses. On metals the outcome was right for 42 of 43 molecules that react on heating, and 18 of 27 that leave whole, which misses. Another 5 of its slowest cases hadn't ended. No rate was checked for a precursor of Mo, Ru or Hf, on a native oxide, or for any precursor on a layer.", "The layer is one packing in a small periodic cell, on an ideal slab, and a missing molecule repeats in every cell. A real layer has a range of gaps, and boundaries and dirt, and can spread aside to make room. A co-reactant can also change it, as by hydrolysing a silane's remaining ligands. So these numbers don't say whether a real film grows. No barrier in a layer has been checked against a measurement.", "Forty cases on layers were searched again, from another seed and with twice the effort. In r²SCAN+rVV10, 76 bound states moved by 0.06 eV on average (5% of the binding), and three were lower by 0.2 to 0.9 eV. 126 reactions' tops moved by 0.15 eV (13% of their mean distance from the gas's level): 12 were lower by 0.2 to 1.3 eV, and 14 higher by 0.2 to 1.0. So the fastest rate at 250 °C moved over a hundredfold on 17 of 75 faces. Both searches share their potentials and their rules for sites, and can miss the same path.", "Outside the rates, energies are electronic ones, extrapolated to no smearing, with no zero-point, thermal or entropy terms and no spin–orbit coupling. They hold for this slab and coverage, and the slab's size wasn't varied for this case.", "These are calculated steps on ideal slabs, and no forecast of whether or where a film grows, even where the methods agree. A rule that we built on such steps called 22 of 50 published cases of selective deposition rightly (44%), where always saying “no selectivity” gets 25."], "doubts": ["This is one patch of 1.2 nm² of one glass, whose sites differ from each other and from other patches'."], "on_the_full_layer": {"the_layer_alone": {"room_above_the_roomiest_site_Å": 4.0, "gap_eV": {"r²SCAN+rVV10": 4.37, "HSE06-D3(BJ)": 5.44}, "band_edges_from_the_vacuum_eV": {"r²SCAN+rVV10": {"highest_filled": -5.58, "lowest_empty": -1.2}, "HSE06-D3(BJ)": {"highest_filled": -6.26, "lowest_empty": -0.83}}, "dipole_e_Å": 0.58}, "binding": {"value": {"quantity": "adsorption energy of the whole precursor, which is negative where it binds", "eV": {"r²SCAN+rVV10": -0.88, "HSE06-D3(BJ)": -1.01, "optB88-vdW": -1.15, "rev-vdW-DF2": -0.72, "ωB97M-V": -1.02}, "agreement": "The slab's 5 methods with dispersion agree on the sign, and span 0.43 eV, or 49% of r²SCAN+rVV10's value."}, "held_by": "no bond or hydrogen bond, going by distances", "shortest_distances_Å": {"its H to the face's Hf": 3.23}, "height_of_its_Hf_above_the_undisturbed_layer's_highest_heavy_atom_Å": 1.0, "bader_charge_of_the_bound_molecule_e": 0.0}, "reactions": [{"sort": "exchange of its NMe₂ with the face's O–H", "equation": "O–H* + Hf(NMe₂)₄ → O–Hf(NMe₂)₃* + HNMe₂", "outcome": "DFT converged a saddle, which in the learned potential leads from the whole precursor to the products. The top of the way in is no saddle, but a structure with the precursor's bonds to the surface held as at the start of the learned potential's path, which was the highest point on its way in.", "doubts": ["Some of these results are doubtful; see the notes after them."], "values": [{"quantity": "energy of the saddle, from the layer and the gas apart", "eV": {"r²SCAN+rVV10": 0.75, "HSE06-D3(BJ)": 0.68, "optB88-vdW": 0.41, "rev-vdW-DF2": 0.88, "ωB97M-V": 0.68}, "agreement": "The slab's 5 methods with dispersion agree on the sign, and span 0.47 eV, or 63% of r²SCAN+rVV10's value."}, {"quantity": "barrier, from the bound precursor to the saddle", "eV": {"r²SCAN+rVV10": 1.63, "HSE06-D3(BJ)": 1.68, "optB88-vdW": 1.56, "rev-vdW-DF2": 1.61, "ωB97M-V": 1.7}, "agreement": "The slab's 5 methods with dispersion span 0.14 eV, or 9% of r²SCAN+rVV10's value."}, {"quantity": "that top less the same reaction's on the clean face, each from its own reactants apart, in its own cell and at its own best site, which needn't be the same one", "eV": {"r²SCAN+rVV10": 2.8, "HSE06-D3(BJ)": 2.73, "optB88-vdW": 2.42, "rev-vdW-DF2": 2.55, "ωB97M-V": 2.81}, "agreement": "The slab's 5 methods with dispersion agree on the sign, and span 0.39 eV, or 14% of r²SCAN+rVV10's value."}, {"quantity": "reaction energy with all the products on the surface, from the layer and the gas apart", "eV": {"r²SCAN+rVV10": -0.5, "HSE06-D3(BJ)": -0.59, "optB88-vdW": -0.86, "rev-vdW-DF2": -0.33, "ωB97M-V": -0.7}, "agreement": "The slab's 5 methods with dispersion agree on the sign, and span 0.53 eV, or 106% of r²SCAN+rVV10's value."}, {"quantity": "reaction energy with its last product in the gas, from the layer and the gas apart", "eV": {"r²SCAN+rVV10": -0.06, "HSE06-D3(BJ)": -0.23, "optB88-vdW": -0.39, "rev-vdW-DF2": -0.05, "ωB97M-V": -0.15}, "agreement": "The slab's 5 methods with dispersion agree on the sign, and span 0.34 eV, about a value near zero."}], "states": [{"state": "the top of the way in", "energy_eV": 0.67, "height_of_its_Hf_above_the_undisturbed_layer's_highest_heavy_atom_Å": 0.5, "other_changes_among_the_surface's_own_bonds": "Hf79–O81 and Hf84–O94 parted"}, {"state": "the reaction's top", "energy_eV": 0.75, "lengths_Å": {"H95–N162": 1.52, "Hf142–O94": 2.26, "O94–H95": 1.09, "Hf142–N162": 2.23}, "height_of_its_Hf_above_the_undisturbed_layer's_highest_heavy_atom_Å": 0.1, "other_changes_among_the_surface's_own_bonds": "Hf79–O81 and Hf84–O94 parted", "bonded_neighbours_Å": {"O94": "H95 1.09, Hf55 2.02, Hf142 2.26", "H95": "O94 1.09, Hf142 2.23", "Hf142": "N144 2.04, N153 2.06, N171 2.06, N162 2.23, H95 2.23, O94 2.26", "N162": "C161 1.46, C163 1.46, Hf142 2.23"}, "bader_charges_e": {"O94": -1.32, "H95": 0.58, "Hf142": 2.47, "N162": -1.23}, "gap_eV": {"r²SCAN+rVV10": 2.33, "HSE06-D3(BJ)": 3.3}, "dipole_e_Å": -0.08}, {"state": "the products on the surface", "energy_eV": -0.5, "lengths_Å": {"H95–N162": 1.02, "Hf142–O94": 2.0, "O94–H95": 2.68, "Hf142–N162": 2.53}, "height_of_its_Hf_above_the_undisturbed_layer's_highest_heavy_atom_Å": 0.2, "other_changes_among_the_surface's_own_bonds": "Hf79–O81 and Hf84–O94 parted", "bonded_neighbours_Å": {"O94": "Hf55 1.94, Hf142 2.00", "H95": "N162 1.02", "Hf142": "O94 2.00, N144 2.06, N153 2.07, N171 2.07, N162 2.53", "N162": "H95 1.02, C161 1.46, C163 1.47, Hf142 2.53"}, "bader_charges_e": {"O94": -1.29, "H95": 0.39, "Hf142": 2.51, "N162": -1.1}, "gap_eV": {"r²SCAN+rVV10": 2.07, "HSE06-D3(BJ)": 3.05}, "dipole_e_Å": -0.09}, {"state": "the surface without what leaves", "energy_eV": -0.06, "lengths_Å": {"Hf142–O94": 1.96}, "height_of_its_Hf_above_the_undisturbed_layer's_highest_heavy_atom_Å": 0.0, "other_changes_among_the_surface's_own_bonds": "Hf79–O81 and Hf84–O94 parted", "bonded_neighbours_Å": {"O94": "Hf142 1.96, Hf55 1.96", "Hf142": "O94 1.96, N153 2.02, N171 2.04, N144 2.06"}, "bader_charges_e": {"O94": -1.3, "Hf142": 2.47}, "gap_eV": {"r²SCAN+rVV10": 2.82, "HSE06-D3(BJ)": 3.82}, "dipole_e_Å": 0.23}], "notes_on_the_results": {"doubts": ["The search drew one of the face's own O atoms 2.2 Å up in the products, and the energies include that. No barrier to that was calculated."]}}, {"sort": "a reaction in which the face's O–H bond parts", "equation": "Hf(NMe₂)₄ → HfC₈H₂₄N₄(H)*, with what it took from the face in brackets", "outcome": "DFT converged a saddle, which in the learned potential leads from the whole precursor to the products. On the way in between the inhibitors, the potential found no hump that lay above both its own top of the reaction and a level 1.1 eV under the gas.", "doubts": ["Some of these results are doubtful; see the notes after them."], "values": [{"quantity": "energy of the saddle, from the layer and the gas apart", "eV": {"r²SCAN+rVV10": -0.55, "HSE06-D3(BJ)": -0.55, "optB88-vdW": -0.76, "rev-vdW-DF2": -0.32, "ωB97M-V": -0.58}, "agreement": "The slab's 5 methods with dispersion agree on the sign, and span 0.44 eV, or 80% of r²SCAN+rVV10's value."}, {"quantity": "barrier, from the bound precursor to the saddle", "eV": {"r²SCAN+rVV10": 0.33, "HSE06-D3(BJ)": 0.45, "optB88-vdW": 0.39, "rev-vdW-DF2": 0.4, "ωB97M-V": 0.44}, "agreement": "The slab's 5 methods with dispersion span 0.12 eV, or 36% of r²SCAN+rVV10's value."}, {"quantity": "reaction energy with all the products on the surface, from the layer and the gas apart", "eV": {"r²SCAN+rVV10": -0.78, "HSE06-D3(BJ)": -0.83, "optB88-vdW": -1.08, "rev-vdW-DF2": -0.6, "ωB97M-V": -0.88}, "agreement": "The slab's 5 methods with dispersion agree on the sign, and span 0.48 eV, or 62% of r²SCAN+rVV10's value."}], "states": [{"state": "the reaction's top", "energy_eV": -0.55, "lengths_Å": {"N171–H95": 1.34, "O94–H95": 1.19}, "height_of_its_Hf_above_the_undisturbed_layer's_highest_heavy_atom_Å": 0.3, "bonded_neighbours_Å": {"O94": "H95 1.19, Hf84 2.09, Hf55 2.10", "H95": "O94 1.19, N171 1.34", "N171": "H95 1.34, C172 1.48, C170 1.48, Hf142 2.16"}, "bader_charges_e": {"O94": -1.32, "H95": 0.57, "N171": -1.22}, "gap_eV": {"r²SCAN+rVV10": 4.04, "HSE06-D3(BJ)": 4.67}, "dipole_e_Å": 0.93}, {"state": "the products on the surface", "energy_eV": -0.78, "lengths_Å": {"N171–H95": 1.05, "O94–H95": 1.85}, "height_of_its_Hf_above_the_undisturbed_layer's_highest_heavy_atom_Å": 0.5, "bonded_neighbours_Å": {"O94": "Hf55 2.01, Hf84 2.02", "H95": "N171 1.05", "N171": "H95 1.05, C170 1.48, C172 1.49, Hf142 2.23"}, "bader_charges_e": {"O94": -1.31, "H95": 0.48, "N171": -1.2}, "gap_eV": {"r²SCAN+rVV10": 3.76, "HSE06-D3(BJ)": 4.41}, "dipole_e_Å": 1.36}], "positions_Å": {"the reaction's top": "Hf55 4.12 4.97 16.97; Hf84 1.92 6.79 15.41; O94 2.76 6.54 17.31; H95 2.13 6.94 18.24; Hf142 0.91 7.05 21.21; C143 -1.49 8.63 22.47; N144 -0.15 8.63 21.92; C145 0.45 9.95 22.04; H146 -1.50 8.98 23.51; H147 -2.16 9.29 21.90; H148 -1.92 7.62 22.44; H149 -0.09 10.69 21.43; H150 1.49 9.94 21.71; H151 0.43 10.30 23.08; C152 3.87 7.24 21.64; N153 2.58 7.36 22.29; C154 2.71 7.79 23.67; H155 4.50 6.50 22.13; H156 3.77 6.94 20.59; H157 4.41 8.20 21.65; H158 1.73 7.96 24.11; H159 3.28 8.73 23.73; H160 3.24 7.04 24.28; C161 -0.89 4.46 21.24; N162 -0.21 5.52 21.94; C163 -0.29 5.35 23.37; H164 -0.85 4.61 20.16; H165 -1.95 4.39 21.52; H166 -0.44 3.48 21.45; H167 0.20 6.17 23.89; H168 -1.34 5.32 23.71; H169 0.18 4.41 23.70; C170 -0.07 7.04 18.58; N171 1.25 7.45 19.11; C172 1.45 8.91 18.97; H173 -0.02 6.04 18.14; H174 -0.87 7.05 19.35; H175 -0.41 7.73 17.80; H176 0.63 9.47 19.43; H177 2.39 9.18 19.45; H178 1.49 9.17 17.91"}, "notes_on_the_results": {"doubts": ["Its product has a HfC₈H₂₅N₄ with no bond to the face or the layer. Whether that would stay wasn't calculated."]}}, {"sort": "an attack across the Si–O bond that anchors the inhibitor", "equation": "O–[C₃H₉Si]* + Hf(NMe₂)₄ → O–Hf(NMe₂)₃* + [C₃H₉Si]NMe₂"}], "not_searched": ["The clean face's reaction Hf(NMe₂)₄ → Hf(NMe₂)₃* + NMe₂* wasn't searched here."], "rates": {"celsius": [150, 250, 350], "gas_pressure_Pa": 10, "log10_collisions_with_a_site_per_second": [4.1, 4.1, 4.0], "the_whole_molecule": {"vibrations": "estimated", "entropy_of_adsorption_J_per_mol_K_at_250_C_and_1_bar": -215, "desorption": {"log10_prefactor_per_second_at_250_C": 19.1, "arrhenius_activation_energy_eV_at_250_C": {"r²SCAN+rVV10": 0.77, "optB88-vdW": 1.04, "HSE06-D3(BJ)": 0.89, "ωB97M-V": 0.9}, "log10_rate_constant_per_second": {"r²SCAN+rVV10": [9.9, 11.7, 12.9], "rev-vdW-DF2": [11.8, "at once", "at once"], "optB88-vdW": [6.7, 9.1, 10.7], "HSE06-D3(BJ)": [8.4, 10.5, 11.8], "ωB97M-V": [8.3, 10.4, 11.8], "spread": [5.1, null, null]}}, "log10_share_of_sites_taken_if_it_did_not_react": {"r²SCAN+rVV10": [-5.8, -7.6, -8.8], "rev-vdW-DF2": [-7.7, -9.1, -10.1], "optB88-vdW": [-2.6, -5.0, -6.6], "HSE06-D3(BJ)": [-4.3, -6.4, -7.8], "ωB97M-V": [-4.2, -6.3, -7.7], "spread": [5.1, 4.1, 3.5]}}, "reactions": [{"equation": "O–H* + Hf(NMe₂)₄ → O–Hf(NMe₂)₃* + HNMe₂", "vibrations": "calculated and estimated", "over_its_transition_state_from_the_bound_molecule": {"log10_prefactor_per_second_at_250_C": 9.9, "arrhenius_activation_energy_eV_at_250_C": {"r²SCAN+rVV10": 1.55, "rev-vdW-DF2": 1.53, "optB88-vdW": 1.48, "HSE06-D3(BJ)": 1.61, "ωB97M-V": 1.62}, "log10_rate_constant_per_second": {"r²SCAN+rVV10": [-8.6, -5.1, -2.7], "rev-vdW-DF2": [-8.3, -4.9, -2.5], "optB88-vdW": [-7.7, -4.4, -2.1], "HSE06-D3(BJ)": [-9.3, -5.6, -3.1], "ωB97M-V": [-9.4, -5.7, -3.2], "spread": [1.7, 1.3, 1.1]}}, "log10_reverse_rate_constant_per_second": {"r²SCAN+rVV10": [0.3, 2.9, 4.6], "rev-vdW-DF2": [0.6, 3.1, 4.8], "optB88-vdW": [0.0, 2.7, 4.4], "HSE06-D3(BJ)": [0.0, 2.6, 4.4], "ωB97M-V": [-1.3, 1.5, 3.5], "spread": [1.9, 1.6, 1.3]}, "desorption_of_its_by_product": "at once", "log10_chance_that_a_colliding_molecule_reacts_before_it_leaves": {"r²SCAN+rVV10": [-18.5, -16.8, -15.5], "rev-vdW-DF2": [-20.1, -18.1, -16.6], "optB88-vdW": [-14.5, -13.5, -12.8], "HSE06-D3(BJ)": [-17.7, -16.1, -15.0], "ωB97M-V": [-17.7, -16.1, -15.0], "spread": [5.6, 4.6, 3.8]}, "log10_rate_per_site_per_second_if_it_were_the_only_reaction": {"r²SCAN+rVV10": [-14.4, -12.7, -11.5], "rev-vdW-DF2": [-16.0, -14.0, -12.6], "optB88-vdW": [-10.3, -9.4, -8.7], "HSE06-D3(BJ)": [-13.6, -12.0, -10.9], "ωB97M-V": [-13.6, -12.0, -10.9], "spread": [5.7, 4.6, 3.9]}}, {"equation": "Hf(NMe₂)₄ → HfC₈H₂₄N₄(H)*, with what it took from the face in brackets", "note": "By r²SCAN+rVV10 at 150 °C its product mostly falls back, so its rate rests on the assumed further step, and would be higher if that is quicker.", "vibrations": "calculated and estimated", "over_its_transition_state_from_the_bound_molecule": {"log10_prefactor_per_second_at_250_C": 11.0, "arrhenius_activation_energy_eV_at_250_C": {"r²SCAN+rVV10": 0.25, "rev-vdW-DF2": 0.32, "optB88-vdW": 0.31, "HSE06-D3(BJ)": 0.38, "ωB97M-V": 0.36}, "log10_rate_constant_per_second": {"r²SCAN+rVV10": [8.0, 8.6, 9.0], "rev-vdW-DF2": [7.2, 7.9, 8.4], "optB88-vdW": [7.3, 8.0, 8.5], "HSE06-D3(BJ)": [6.6, 7.4, 8.0], "ωB97M-V": [6.7, 7.5, 8.1], "spread": [1.4, 1.2, 1.0]}}, "log10_reverse_rate_constant_per_second": {"r²SCAN+rVV10": [12.4, 12.7, 12.8], "rev-vdW-DF2": [11.7, 12.1, 12.3], "optB88-vdW": [11.3, 11.7, 12.1], "HSE06-D3(BJ)": [11.8, 12.1, 12.4], "ωB97M-V": [11.5, 11.9, 12.2], "spread": [1.1, 1.0, 0.7]}, "log10_rate_of_first_reaching_its_product_per_site_per_second": {"r²SCAN+rVV10": [2.2, 1.0, 0.2], "rev-vdW-DF2": [-0.5, -1.2, -1.7], "optB88-vdW": [4.0, 3.0, 1.9], "HSE06-D3(BJ)": [2.3, 1.0, 0.2], "ωB97M-V": [2.5, 1.2, 0.4], "spread": [4.5, 4.2, 3.6]}, "log10_rate_per_site_per_second_if_it_were_the_only_reaction": {"r²SCAN+rVV10": [-10.2, -11.6, -12.6], "rev-vdW-DF2": [-12.2, -13.3, -14.0], "optB88-vdW": [-6.6, -8.7, -10.2], "HSE06-D3(BJ)": [-9.5, -11.1, -12.2], "ωB97M-V": [-8.9, -10.6, -11.8], "spread": [5.6, 4.6, 3.8]}}, {"equation": "O–[C₃H₉Si]* + Hf(NMe₂)₄ → O–Hf(NMe₂)₃* + [C₃H₉Si]NMe₂, where the inhibitor's group is in square brackets", "vibrations": "calculated and estimated", "over_its_transition_state_from_the_bound_molecule": {"log10_prefactor_per_second_at_250_C": 7.6, "log10_rate_constant_per_second": {"r²SCAN+rVV10": [-14.1, -9.9, -7.1], "rev-vdW-DF2": [-14.6, -10.3, -7.5], "optB88-vdW": [-14.7, -10.4, -7.5], "HSE06-D3(BJ)": [-16.1, -11.5, -8.5], "ωB97M-V": [-13.3, -9.3, -6.6], "spread": [2.8, 2.2, 1.9]}}, "log10_rate_per_site_per_second_if_it_were_the_only_reaction": {"r²SCAN+rVV10": [-19.9, -17.5, -15.9], "rev-vdW-DF2": [-22.3, -19.5, -17.6], "optB88-vdW": [-17.2, -15.4, -14.1], "HSE06-D3(BJ)": [-20.4, -17.9, -16.3], "ωB97M-V": [-17.5, -15.6, -14.3], "spread": [5.1, 4.1, 3.5]}}]}}, "on_the_layer_with_one_molecule_missing": {"the_layer_alone": {"room_above_the_roomiest_site_Å": 4.1, "gap_eV": {"r²SCAN+rVV10": 4.34, "HSE06-D3(BJ)": 5.36}, "band_edges_from_the_vacuum_eV": {"r²SCAN+rVV10": {"highest_filled": -5.65, "lowest_empty": -1.31}, "HSE06-D3(BJ)": {"highest_filled": -6.34, "lowest_empty": -0.99}}, "dipole_e_Å": 0.52}, "binding": {"value": {"quantity": "adsorption energy of the whole precursor, which is negative where it binds", "eV": {"r²SCAN+rVV10": -1.04, "HSE06-D3(BJ)": -1.25, "optB88-vdW": -1.33, "rev-vdW-DF2": -0.9, "ωB97M-V": -1.15}, "agreement": "The slab's 5 methods with dispersion agree on the sign, and span 0.43 eV, or 41% of r²SCAN+rVV10's value."}, "held_by": "no bond or hydrogen bond, going by distances", "shortest_distances_Å": {"its H to the face's Hf": 2.71}, "height_of_its_Hf_above_the_undisturbed_layer's_highest_heavy_atom_Å": 0.2, "bader_charge_of_the_bound_molecule_e": 0.01}, "reactions": [{"sort": "exchange of its NMe₂ with the face's O–H", "equation": "O–H* + Hf(NMe₂)₄ → O–Hf(NMe₂)₃* + HNMe₂"}, {"sort": "a reaction in which the face's O–H bond parts", "equation": "Hf(NMe₂)₄ → HfC₈H₂₄N₄(H)*, with what it took from the face in brackets", "outcome": "DFT converged a saddle, which in the learned potential leads from the whole precursor to the products. On the way in between the inhibitors, the potential found no hump that lay above both its own top of the reaction and a level 1.1 eV under the gas.", "doubts": ["Some of these results are doubtful; see the notes after them."], "values": [{"quantity": "energy of the saddle, from the layer and the gas apart", "eV": {"r²SCAN+rVV10": -0.73, "HSE06-D3(BJ)": -0.8, "optB88-vdW": -0.93, "rev-vdW-DF2": -0.51, "ωB97M-V": -0.72}, "agreement": "The slab's 5 methods with dispersion agree on the sign, and span 0.42 eV, or 58% of r²SCAN+rVV10's value."}, {"quantity": "barrier, from the bound precursor to the saddle", "eV": {"r²SCAN+rVV10": 0.31, "HSE06-D3(BJ)": 0.45, "optB88-vdW": 0.4, "rev-vdW-DF2": 0.39, "ωB97M-V": 0.43}, "agreement": "The slab's 5 methods with dispersion span 0.14 eV, or 45% of r²SCAN+rVV10's value."}, {"quantity": "reaction energy with all the products on the surface, from the layer and the gas apart", "eV": {"r²SCAN+rVV10": -0.89, "HSE06-D3(BJ)": -0.95, "optB88-vdW": -1.12, "rev-vdW-DF2": -0.68, "ωB97M-V": -0.94}, "agreement": "The slab's 5 methods with dispersion agree on the sign, and span 0.44 eV, or 49% of r²SCAN+rVV10's value."}], "states": [{"state": "the reaction's top", "energy_eV": -0.73, "lengths_Å": {"N159–H95": 1.35, "O94–H95": 1.18}, "height_of_its_Hf_above_the_undisturbed_layer's_highest_heavy_atom_Å": -0.1, "bonded_neighbours_Å": {"O94": "H95 1.18, Hf55 2.09, Hf84 2.09", "H95": "O94 1.18, N159 1.35", "N159": "H95 1.35, C158 1.47, C160 1.47, Hf130 2.18"}, "bader_charges_e": {"O94": -1.32, "H95": 0.58, "N159": -1.24}, "gap_eV": {"r²SCAN+rVV10": 3.96, "HSE06-D3(BJ)": 4.62}, "dipole_e_Å": 0.89}, {"state": "the products on the surface", "energy_eV": -0.89, "lengths_Å": {"N159–H95": 1.06, "O94–H95": 1.63}, "height_of_its_Hf_above_the_undisturbed_layer's_highest_heavy_atom_Å": -0.1, "bonded_neighbours_Å": {"O94": "Hf55 2.02, Hf84 2.03", "H95": "N159 1.06", "N159": "H95 1.06, C158 1.48, C160 1.48, Hf130 2.24"}, "bader_charges_e": {"O94": -1.31, "H95": 0.51, "N159": -1.22}, "gap_eV": {"r²SCAN+rVV10": 3.91, "HSE06-D3(BJ)": 4.58}, "dipole_e_Å": 1.22}], "notes_on_the_results": {"doubts": ["Its product has a HfC₈H₂₅N₄ with no bond to the face or the layer. Whether that would stay wasn't calculated."]}}, {"sort": "an attack across the Si–O bond that anchors the inhibitor", "equation": "O–[C₃H₉Si]* + Hf(NMe₂)₄ → O–Hf(NMe₂)₃* + [C₃H₉Si]NMe₂", "outcome": "DFT converged a saddle. On the way in between the inhibitors, the potential found no hump that lay above both its own top of the reaction and a level 1.1 eV under the gas.", "doubts": ["Some of these results are doubtful; see the notes after them."], "values": [{"quantity": "energy of the saddle, from the layer and the gas apart", "eV": {"r²SCAN+rVV10": 0.28, "HSE06-D3(BJ)": 0.3, "optB88-vdW": 0.09, "rev-vdW-DF2": 0.47, "ωB97M-V": 0.2}, "agreement": "The slab's 5 methods with dispersion agree on the sign, and span 0.38 eV, or 136% of r²SCAN+rVV10's value."}, {"quantity": "barrier, from the bound precursor to the saddle", "eV": {"r²SCAN+rVV10": 1.32, "HSE06-D3(BJ)": 1.55, "optB88-vdW": 1.43, "rev-vdW-DF2": 1.38, "ωB97M-V": 1.35}, "agreement": "The slab's 5 methods with dispersion span 0.23 eV, or 17% of r²SCAN+rVV10's value."}, {"quantity": "reaction energy with all the products on the surface, from the layer and the gas apart", "eV": {"r²SCAN+rVV10": -1.42, "HSE06-D3(BJ)": -1.44, "optB88-vdW": -1.55, "rev-vdW-DF2": -1.12, "ωB97M-V": -1.55}, "agreement": "The slab's 5 methods with dispersion agree on the sign, and span 0.43 eV, or 30% of r²SCAN+rVV10's value."}, {"quantity": "reaction energy with its last product in the gas, from the layer and the gas apart", "eV": {"r²SCAN+rVV10": -0.49, "HSE06-D3(BJ)": -0.56, "optB88-vdW": -0.52, "rev-vdW-DF2": -0.42, "ωB97M-V": -0.52}, "agreement": "The slab's 5 methods with dispersion agree on the sign, and span 0.14 eV, or 29% of r²SCAN+rVV10's value."}], "states": [{"state": "the reaction's top", "energy_eV": 0.28, "lengths_Å": {"Si117–N132": 2.36, "Hf130–O102": 2.22, "Si117–O102": 1.81, "Hf130–N132": 2.11}, "height_of_its_Hf_above_the_undisturbed_layer's_highest_heavy_atom_Å": -0.1, "other_changes_among_the_surface's_own_bonds": "O94–H95 parted", "bonded_neighbours_Å": {"O102": "Si117 1.81, Hf130 2.22, Hf55 2.36", "Si117": "O102 1.81, C122 1.89, C118 1.90, C126 1.94, N132 2.36", "Hf130": "N159 2.02, N141 2.08, N132 2.11, N150 2.21, O102 2.22, C151 2.86", "N132": "C133 1.46, C131 1.47, Hf130 2.11, Si117 2.36"}, "bader_charges_e": {"O102": -1.54, "Si117": 2.93, "Hf130": 2.46, "N132": -1.28}, "gap_eV": {"r²SCAN+rVV10": 3.84, "HSE06-D3(BJ)": 4.53}, "dipole_e_Å": 0.88}, {"state": "the products on the surface", "energy_eV": -1.42, "lengths_Å": {"Si117–N132": 1.8, "Hf130–O102": 1.96, "Si117–O102": 3.47, "Hf130–N132": 2.6}, "height_of_its_Hf_above_the_undisturbed_layer's_highest_heavy_atom_Å": -0.5, "bonded_neighbours_Å": {"O102": "Hf130 1.96, Hf55 2.02", "Si117": "N132 1.80, C118 1.86, C122 1.87, C126 1.88", "Hf130": "O102 1.96, N159 2.05, N141 2.06, N150 2.14, N132 2.60", "N132": "C131 1.48, C133 1.48, Si117 1.80, Hf130 2.60"}, "bader_charges_e": {"O102": -1.31, "Si117": 2.99, "Hf130": 2.49, "N132": -1.48}, "gap_eV": {"r²SCAN+rVV10": 3.49, "HSE06-D3(BJ)": 4.17}, "dipole_e_Å": 0.9}, {"state": "the surface without what leaves", "energy_eV": -0.49, "lengths_Å": {"Hf130–O102": 1.91}, "height_of_its_Hf_above_the_undisturbed_layer's_highest_heavy_atom_Å": -0.7, "bonded_neighbours_Å": {"O102": "Hf130 1.91, Hf55 2.01", "Hf130": "O102 1.91, N159 2.03, N150 2.05, N141 2.06"}, "bader_charges_e": {"O102": -1.3, "Hf130": 2.45}, "gap_eV": {"r²SCAN+rVV10": 3.86, "HSE06-D3(BJ)": 4.66}, "dipole_e_Å": 0.72}], "notes_on_the_results": {"doubts": ["Its saddle wasn't followed down to the reactants and the products.", "Bonds that the equation doesn't show have changed in the reaction's top (H95–N150 formed), and its energy includes that."]}}], "not_searched": ["The clean face's reaction Hf(NMe₂)₄ → Hf(NMe₂)₃* + NMe₂* wasn't searched here."], "rates": {"celsius": [150, 250, 350], "gas_pressure_Pa": 10, "log10_collisions_with_a_site_per_second": [4.1, 4.1, 4.0], "the_whole_molecule": {"vibrations": "estimated", "entropy_of_adsorption_J_per_mol_K_at_250_C_and_1_bar": -215, "desorption": {"log10_prefactor_per_second_at_250_C": 19.1, "arrhenius_activation_energy_eV_at_250_C": {"r²SCAN+rVV10": 0.93, "rev-vdW-DF2": 0.79, "optB88-vdW": 1.22, "HSE06-D3(BJ)": 1.14, "ωB97M-V": 1.04}, "log10_rate_constant_per_second": {"r²SCAN+rVV10": [8.0, 10.2, 11.6], "rev-vdW-DF2": [9.7, 11.5, 12.7], "optB88-vdW": [4.6, 7.4, 9.2], "HSE06-D3(BJ)": [5.5, 8.1, 9.9], "ωB97M-V": [6.7, 9.1, 10.7], "spread": [5.1, 4.1, 3.5]}}, "log10_share_of_sites_taken_if_it_did_not_react": {"r²SCAN+rVV10": [-3.9, -6.1, -7.5], "rev-vdW-DF2": [-5.5, -7.4, -8.7], "optB88-vdW": [-0.6, -3.3, -5.2], "HSE06-D3(BJ)": [-1.4, -4.1, -5.8], "ωB97M-V": [-2.5, -5.0, -6.6], "spread": [4.9, 4.1, 3.5]}}, "reactions": [{"equation": "O–H* + Hf(NMe₂)₄ → O–Hf(NMe₂)₃* + HNMe₂"}, {"equation": "Hf(NMe₂)₄ → HfC₈H₂₄N₄(H)*, with what it took from the face in brackets", "note": "By r²SCAN+rVV10 at 150 °C its product mostly falls back, so its rate rests on the assumed further step, and would be higher if that is quicker.", "vibrations": "estimated", "over_its_transition_state_from_the_bound_molecule": {"log10_prefactor_per_second_at_250_C": 11.0, "log10_rate_constant_per_second": {"r²SCAN+rVV10": [8.1, 8.6, 9.0], "rev-vdW-DF2": [7.1, 7.8, 8.4], "optB88-vdW": [7.0, 7.8, 8.3], "HSE06-D3(BJ)": [6.4, 7.3, 7.9], "ωB97M-V": [6.6, 7.5, 8.0], "spread": [1.7, 1.3, 1.1]}}, "log10_rate_per_site_per_second_if_it_were_the_only_reaction": {"r²SCAN+rVV10": [-8.8, -10.5, -11.6], "rev-vdW-DF2": [-11.2, -12.4, -13.3], "optB88-vdW": [-6.1, -8.2, -9.7], "HSE06-D3(BJ)": [-8.0, -9.8, -11.1], "ωB97M-V": [-8.1, -9.9, -11.1], "spread": [5.1, 4.2, 3.6]}}, {"equation": "O–[C₃H₉Si]* + Hf(NMe₂)₄ → O–Hf(NMe₂)₃* + [C₃H₉Si]NMe₂, where the inhibitor's group is in square brackets", "vibrations": "estimated", "over_its_transition_state_from_the_bound_molecule": {"log10_prefactor_per_second_at_250_C": 8.7, "log10_rate_constant_per_second": {"r²SCAN+rVV10": [-8.3, -5.1, -2.9], "rev-vdW-DF2": [-9.0, -5.7, -3.4], "optB88-vdW": [-9.6, -6.1, -3.8], "HSE06-D3(BJ)": [-11.1, -7.3, -4.7], "ωB97M-V": [-8.7, -5.4, -3.2], "spread": [2.8, 2.2, 1.8]}}, "log10_rate_per_site_per_second_if_it_were_the_only_reaction": {"r²SCAN+rVV10": [-12.2, -11.2, -10.4], "rev-vdW-DF2": [-14.6, -13.1, -12.0], "optB88-vdW": [-10.2, -9.4, -8.9], "HSE06-D3(BJ)": [-12.5, -11.4, -10.6], "ωB97M-V": [-11.3, -10.4, -9.8], "spread": [4.4, 3.7, 3.1]}}]}}, "run_times": ["annealing of the layer with the learned potential PET-MAD and D3(BJ), 2 runs (129 to 141 atoms): 294 to 311 s each on 16 vCPUs (Intel Xeon).", "search for the precursor's poses on the layer with the learned potential PET-MAD and D3(BJ), 2 runs (166 to 178 atoms): 1,065 to 1,256 s each on 16 vCPUs (AMD EPYC).", "search for the precursor's reaction in the layer with the learned potential PET-MAD and D3(BJ), 6 runs (166 to 178 atoms): 2,233 to 4,280 s each on 16 vCPUs (AMD EPYC, Intel Xeon).", "r²SCAN+rVV10 relaxation of a molecule in the DFT code, with the learned potential PET-MAD choosing the steps (37 atoms): 101 s on 16 vCPUs (AMD EPYC).", "r²SCAN+rVV10 single point of a molecule in the DFT code, with a search for lower electronic states (37 atoms): 54 s on 16 vCPUs (AMD EPYC).", "r²SCAN+rVV10 relaxation, with the learned potential PET-MAD choosing the steps, 27 runs (129 to 178 atoms): 28 to 422 s each on 16 vCPUs (AMD EPYC, Intel Xeon).", "anneals by molecular dynamics, and relaxations with a learned potential, and not DFT, 10 runs (166 to 178 atoms): 59 to 254 s each on one shared H100.", "r²SCAN+rVV10 single point, with a search for lower electronic states, 22 runs (129 to 178 atoms): 120 to 755 s each on 16 vCPUs (AMD EPYC, Intel Xeon).", "r²SCAN+rVV10 search for a saddle in the DFT code, with the learned potential PET-MAD choosing the steps, 9 runs (166 to 178 atoms): 121 to 1,101 s each on 16 vCPUs (AMD EPYC, Intel Xeon).", "r²SCAN+rVV10 held relaxation, with the learned potential PET-MAD choosing the steps, 2 runs (166 to 178 atoms): 79 to 253 s each on 16 vCPUs (AMD EPYC, Intel Xeon).", "r²SCAN+rVV10 relaxation of a molecule in the DFT code, with the learned potential PET-MAD choosing the steps, 3 runs (10 to 22 atoms): 20 to 175 s each on 8 vCPUs (AMD EPYC, Intel Xeon).", "r²SCAN+rVV10 single point of a molecule in the DFT code, with a search for lower electronic states, 3 runs (10 to 22 atoms): 21 to 99 s each on 8 vCPUs (AMD EPYC, Intel Xeon).", "rev-vdW-DF2 single point, with a search for lower electronic states, 2 runs (129 to 141 atoms): 155 to 375 s each on 16 vCPUs (Intel Xeon).", "optB88-vdW single point, with a search for lower electronic states, 2 runs (129 to 141 atoms): 67 to 170 s each on 16 vCPUs (AMD EPYC, Intel Xeon).", "HSE06-D3(BJ) single point, with a search for lower electronic states, 2 runs (129 to 141 atoms): 462 to 517 s each on 16 vCPUs (AMD EPYC).", "ωB97M-V single point, with a search for lower electronic states, 2 runs (129 to 141 atoms): 2,332 to 2,355 s each on 16 vCPUs (AMD EPYC).", "rev-vdW-DF2 single point of a molecule in the DFT code, with a search for lower electronic states (37 atoms): 31 s on 16 vCPUs (AMD EPYC).", "optB88-vdW single point of a molecule in the DFT code, with a search for lower electronic states (37 atoms): 23 s on 16 vCPUs (AMD EPYC).", "HSE06-D3(BJ) single point of a molecule in the DFT code, with a search for lower electronic states (37 atoms): 22 s on one H200.", "ωB97M-V single point of a molecule in the DFT code, with a search for lower electronic states (37 atoms): 55 s on one H200.", "rev-vdW-DF2 single point of a molecule in the DFT code, with a search for lower electronic states, 3 runs (10 to 22 atoms): 14 to 88 s each on 8 vCPUs (AMD EPYC, Intel Xeon).", "optB88-vdW single point of a molecule in the DFT code, with a search for lower electronic states, 3 runs (10 to 22 atoms): 15 to 93 s each on 8 vCPUs (AMD EPYC, Intel Xeon).", "HSE06-D3(BJ) single point of a molecule in the DFT code, with a search for lower electronic states (10 atoms): 18 s on 8 vCPUs (AMD EPYC).", "ωB97M-V single point of a molecule in the DFT code, with a search for lower electronic states (10 atoms): 42 s on 8 vCPUs (AMD EPYC).", "HSE06-D3(BJ) single point of a molecule in the DFT code, with a search for lower electronic states, 2 runs (22 atoms): 42 to 101 s each on 16 vCPUs (AMD EPYC, Intel Xeon).", "ωB97M-V single point of a molecule in the DFT code, with a search for lower electronic states, 2 runs (22 atoms): 123 to 149 s each on 16 vCPUs (Intel Xeon).", "rev-vdW-DF2 single points on 10 structures in the DFT code, with a search for lower electronic states, 2 runs (166 to 178 atoms): 784 to 2,057 s each on 16 vCPUs (AMD EPYC, Intel Xeon).", "optB88-vdW single points on 10 structures in the DFT code, with a search for lower electronic states, 2 runs (166 to 178 atoms): 883 to 2,336 s each on 16 vCPUs (Intel Xeon).", "HSE06-D3(BJ) single points on 10 structures in the DFT code, with a search for lower electronic states, 2 runs (166 to 178 atoms): 6,283 to 12,492 s each on 16 vCPUs (AMD EPYC, Intel Xeon).", "ωB97M-V single points on 10 structures in the DFT code, with a search for lower electronic states, 2 runs (166 to 178 atoms): 19,587 to 22,675 s each on 16 vCPUs (AMD EPYC).", "r²SCAN+rVV10 force constants by finite differences in the DFT code, 14 runs (37 to 178 atoms): 256 to 6,290 s each on 16 vCPUs (AMD EPYC, Intel Xeon)."]}